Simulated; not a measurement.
{"formula": "Ca3Mg2Rh", "space_group": "C2/c", "property": "optical response and colour of a metal", "method": {"name": "r²SCAN", "program": "dft", "known_error": "In our tests on 21 metals, its reflectance near 633 nm missed the measured one by 4 percentage points in the median, but by 19 to 28 in copper, TiN and AuAl₂, and in an earlier test by 38 in VN."}, "notes": ["The spectrum is that of independent particles, without local fields or spin–orbit coupling. The free electrons' damping isn't calculated, but taken as 0.1 eV. The transitions between bands are smeared by 0.1 eV, and their lifetimes, which would smooth peaks and dips, are left out.", "A reflectance is a flat surface's at normal incidence, and the colour is that of its mirror reflection in daylight. They and ε are means over polarisations. The film is free-standing and has that mean ε, and the sunlight is AM1.5G. The sphere is far smaller than the wavelength, and a value for a range is a mean over photon energy.", "The lowest plasmon is taken as the first energy at which ε₁ rises through zero with an ε₂ under 2, or under 5 if that zero is sharp. The strongest peak of energy loss can lie far higher. Over 8 eV ε₁ often grazes zero, so the plasmon can be many eV wide, and another zero could have counted. Its energy hasn't been tested against measurement."], "caution": "The crystal's structure or ground state is in some doubt; see the notes after the results.", "values": {"unscreened_plasma_energy_of_free_electrons_eV": 3.49, "least_unscreened_plasma_energy_over_polarisations_eV": 3.15, "polarisation_of_plasmon_and_onset": "in the direction in which the crystal conducts best", "lowest_plasmon_eV": 10.18, "interband_onset_eV": null, "reflectance_percent": {"450 nm": 57, "550 nm": 59, "633 nm": 59, "650 nm": 60}, "permittivity_at_633_nm": {"ε1": -6.6, "ε2": 11}, "interband_ε2": {"0.5 eV": 70, "0.75 eV": 44, "1 eV": 27, "1.25 eV": 18, "1.5 eV": 13, "2 eV": 11, "3 eV": 5.4, "5 eV": 2.9}, "plasmonic_quality_−ε1/ε2_at_633_nm": 0.61, "colour_CIELAB": {"L*": 81, "a*": -1, "b*": 2, "C*": 2}, "sunlight_absorbed_by_an_opaque_piece_percent": 34, "daylight_through_a_10_nm_film_percent": 39, "width_of_hyperbolic_range_eV": 0.0, "absorption_of_a_small_sphere_in_water_um2_per_um3": {"400 to 700 nm": 32, "700 to 1350 nm": 6.8}, "mean_interband_ε2_from_800_to_2500_nm": 31}, "structure": {"cell": {"a": 8.33, "b": 10.243, "c": 7.952, "beta": 105.55}, "sites": [["Ca", "4e", 0, 0.0827, 0.25], ["Ca", "8f", 0.1584, 0.4189, 0.9669], ["Mg", "8f", 0.1623, 0.2115, 0.6296], ["Rh", "4e", 0, 0.3488, 0.25]], "relaxed_in": "r²SCAN", "starting_structure": "a calculated one from the Alexandria database"}, "ground_state": {"method": "r²SCAN", "program": "dft", "energy_above_hull_meV_per_atom": 86, "magnetic_order": "none"}, "notes_on_the_results": {"notes": ["The free electrons' plasma energy is 3.49 eV (3.8 at 36° from c, 3.5 at 51° from a and 3.2 along b). The plasmon is given for light polarised in the direction in which the crystal conducts best. With the transitions between bands, the lowest plasmon lies at 10.18 eV, where that polarisation's ε₁ rises through zero and ε₂, with the free electrons' part, is 0.45.", "Up to 8 eV, the mean ε₂ of the transitions between bands has a local peak of 3.2 at 6.1 eV. For light polarised in the direction in which the crystal conducts best, the ε₂ of the transitions between bands is already over 1 at 0.3 eV, the lowest energy that is looked at, so no onset is given. A clear window, in which it stays under 1 just above the plasmon, is looked for only where the plasmon lies under 5 eV.", "At 633 nm, by axis, ε is −10 + 12i at 49° from a, −6.4 + 11i at 34° from c and −3.4 + 9.7i along b. Depending on the polarisation, the reflectance runs from 51 to 64%, a contrast of 13 points.", "The absorption of a small sphere of it in water has no strong, clear peak between 0.5 and 5 eV, but rises to 122 μm² per μm³ by 5 eV. The sphere's plasmon needs ε₁ near −3.5 and a small ε₂.", "The remaining notes are on the crystal's structure and ground state.", "The crystal's relaxation moved far from the starting structure."]}, "run_times": {"this_property": ["r²SCAN single point with independent-particle optics (12 atoms, 216 k-points, 198 bands, k·p interpolation between the k-points): 83 s on 16 vCPUs (AMD EPYC)."]}}